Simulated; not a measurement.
{"formula": "ReSbO6", "space_group": "P2_1/m", "property": "band gap", "method": {"name": "HSE06, without phonons or spin–orbit coupling, but for the values that name the coupling", "program": "dft", "known_error": "In our tests on 25 oxides of early transition metals to which it gave 2 to 4 eV, HSE06 missed the measured gap, mostly an edge of absorption, by 0.4 eV on average, and was usually too wide."}, "notes": ["HSE06's band edges were sought on its k-mesh, at points where the ground state's bands lie at or near their edges, and where its own levels pointed to a narrower gap. So a place that symmetry doesn't fix is usually taken from those bands, and is only rough.", "The change that spin–orbit coupling makes to the gap is from HSE06 made self-consistent with it.", "Coordinates of k are in the reciprocal axes of the conventional cell."], "structure": {"cell": {"a": 5.112, "b": 7.26, "c": 5.303, "beta": 90.03}, "sites": [["Re", "2a", 0, 0, 0], ["Sb", "2d", 0.5, 0, 0.5], ["O", "2e", 0.0964, 0.25, 0.9831], ["O", "2e", 0.3792, 0.25, 0.4782], ["O", "4f", 0.1886, 0.5512, 0.7133], ["O", "4f", 0.2917, 0.5519, 0.1924]], "relaxed_in": "r²SCAN", "starting_structure": "a calculated one from the Materials Project"}, "values": {"band_gap_eV": 2.95, "gap_type": "indirect", "valence_top_at": "near k = (0.03, 0.18, −0.02)", "conduction_bottom_at": "zone-boundary point k = (0.5, 0, 0)", "least_direct_gap_eV": 3.03, "least_direct_gap_at": "zone-boundary point k = (0.5, 0, 0)", "band_gap_with_spin_orbit_eV": 2.89, "least_direct_gap_with_spin_orbit_eV": 2.96}, "ground_state": {"method": "r²SCAN", "program": "dft", "energy_above_hull_meV_per_atom": 40, "band_gap_eV": 2.08, "band_gap_with_spin_orbit_eV": 2.02, "magnetic_order": "none"}, "run_times": {"this_property": ["HSE06 single point with band energies, 2 runs (16 atoms): 11 s (24 k-points, bands at 2 k-points) and 19 s (54 k-points, bands at 7 k-points) on 16 vCPUs (AMD EPYC).", "HSE06+SOC single point with band energies (16 atoms, 24 k-points, bands at 2 k-points): 2.0 min on 16 vCPUs (Intel Xeon).", "Together these used 40 vCPU-minutes."]}}